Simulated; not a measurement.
{"formula": "AgTeS2O8", "space_group": "C2/m", "property": "magnetic ordering temperature, exchange couplings and magnons", "method": {"name": "r²SCAN+rVV10 fit to collinear orders' energies, with a classical Monte Carlo", "program": "The DFT code and UppASD 6.0.2", "known_error": "Our tests had too few crystals with such spins to give its error."}, "notes": ["These values belong to the calculated collinear order, which may well not be the real one, and another order would have others.", "The couplings are from the energies of collinear orders, with the relaxed crystal held. 10 runs were made, in cells of up to 24 atoms. The k-meshes have 30 to 36 points.", "They are fitted to E = −Σ J e·e over pairs of unit vectors, so a positive J favours parallel spins. There are 5 couplings, out to 9.2 Å, which take in those of longer bonds. The fit has no separate term for 2 bonds within that reach, the shortest at 8.46 Å, so their couplings are either missing or taken in by others. They have as many terms as there are energies, so nothing tests the fit.", "The model leaves out anisotropy, which can hold a collinear order against a small gain.", "The Curie–Weiss temperature is much rougher than an ordering temperature, and can have the wrong sign where couplings compete.", "A coupling's neighbours are the number of such pairs that an atom of its first site has, on average.", "With the same couplings, quantum spins S would have mean-field and Curie–Weiss temperatures (S + 1)/S times as large as these classical ones.", "The values leave out spin–orbit coupling.", "The remaining notes are on the crystal's structure and ground state.", "With spin–orbit coupling a gap in r²SCAN+rVV10 is usually too narrow, so it needn't be nearer the real one than the gap without.", "r²SCAN+rVV10 can choose the wrong magnetic order, or give one to a crystal that really has none."], "caution": "Some of these results are doubtful; see the notes after them.", "structure": {"cell": {"a": 8.464, "b": 5.215, "c": 7.632, "beta": 100.72}, "sites": [["Ag", "2a", 0, 0, 0], ["Te", "2c", 0, 0, 0.5], ["S", "4i", 0.3903, 0, 0.2511], ["O", "4i", 0.2988, 0, 0.0719], ["O", "4i", 0.3021, 0, 0.3973], ["O", "8j", -0.0022, 0.2659, 0.7261]], "relaxed_in": "r²SCAN+rVV10", "starting_structure": "a calculated one from the Alexandria database"}, "values": {"neel_temperature_K": null, "mean_field_temperature_K": null, "curie_weiss_temperature_K": -41, "model_keeps_the_order": false, "magnon_bandwidth_meV": null, "mean_spins_with_what_they_induce_μB": {"Te": 1.0}, "chief_couplings": [{"pair": "Te–Te", "distance_Å": 4.97, "neighbours": 4, "spins": "half opposed", "J_meV": -1.32}, {"pair": "Te–Te", "distance_Å": 5.21, "neighbours": 2, "spins": "opposed", "J_meV": -2.65}, {"pair": "Te–Te", "distance_Å": 7.63, "neighbours": 2, "spins": "parallel", "J_meV": 0.0}, {"pair": "Te–Te", "distance_Å": 8.42, "neighbours": 4, "spins": "half opposed", "J_meV": 0.0}, {"pair": "Te–Te", "distance_Å": 9.24, "neighbours": 4, "spins": "opposed", "J_meV": 0.0}]}, "ground_state": {"method": "r²SCAN+rVV10", "program": "dft", "energy_above_hull_meV_per_atom": 104, "magnetic_order": "antiferromagnetic"}, "notes_on_the_results": {"notes": ["No d or f shell in it has a moment of over 0.25 μB, so the model takes the atoms with the largest moments for its spins. Such moments needn't act as rigid spins, so its temperatures may be far off.", "All of one atom's couplings add up to: Te +5.31 meV. In such a sum each counts as positive where it favours this order. In the model, parallel spins lie 7.9 meV per spin above this order, with the structure held.", "Cooled in UppASD, the model ends in a spiral or canted state, 0.33 meV per spin below this order. That gain is 10.9% of the cooled state's energy. In that state the Te–Te pairs at 4.97 Å that are parallel in this order have a mean cosine of −0.22, and the Te–Te pairs at 4.97 Å that are opposed in this order have a mean cosine of −0.28.", "In a classical Monte Carlo (UppASD) the cooled state orders at 5.5 K, against 23 K in mean field. Since that state isn't the collinear order that was calculated, neither of its temperatures is given as a value. In one direction its order has next to no stiffness, since its layers or chains are hardly coupled or since couplings cancel, and a lone layer or chain of such spins never quite orders. So the Monte Carlo's figure is only an estimate: the temperature at which the order spreads across the finite sample that was simulated, or across one of its layers. Whether and where the real crystal orders would depend on its anisotropy and on quantum fluctuations, which are left out.", "The remaining notes are on the crystal's structure and ground state.", "The crystal's relaxation moved far from the starting structure.", "The crystal's strongest bonds, judged by their lengths, formed layers before its relaxation, and now form a three-dimensional network.", "Where a spin is spread over several atoms, as here, the gap in r²SCAN+rVV10 was typically about half of HSE06's in our tests."]}, "run_times": {"this_property": ["r²SCAN+rVV10 single point, 10 runs (24 atoms, spin-polarised): from 6 s (30 k-points) to 12 s (36 k-points) on 16 vCPUs (AMD EPYC), summing to 92 s.", "UppASD, classical Heisenberg Monte Carlo temperature scan with the model's ground state (2 spins and 16 couplings per cell, supercells of some thousands of spins): 61 s on 16 vCPUs (AMD EPYC).", "Together these used 41 vCPU-minutes."]}}